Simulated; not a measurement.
{"molecule": "Mo(CO)5(thf)", "what": "How pentacarbonyl(tetrahydrofuran)molybdenum ionises, takes up an electron and breaks into ions, in the gas", "formula": "C9H8MoO6", "ligands": {"CO": "carbonyl", "thf": "tetrahydrofuran"}, "about": "Each species is calculated as one molecule in vacuum, in its lowest form found. Molecules are chosen to fill series, and some have never been made.", "series": ["The ions of Mo(CO)5L (L neutral), in the gas", "Ions by the loss of CO from Mo(CO)5L (L neutral), in the gas", "Ions by the loss of L from Mo(CO)5L (L neutral), in the gas"], "method": {"program": "PySCF 2.15.1, with density fitting. Our own code converges most of its orbitals, by direct minimisation, moves the atoms, and does some of its sums in a faster order.", "structures": "Relaxed in ωB97X-D3(BJ) and def2-TZVP (def2-SVP on C and H past 12 atoms), with core potentials beyond Kr, and with diffuse s and p functions for an anion. Differences of its forces gave the harmonic vibrations. Hirshfeld's charges and spins rest on spherical, spin-restricted Hartree–Fock atoms in their ground configurations, with fractional fillings.", "search": "A neutral's shapes, conformers and spins were searched with the learned potential OrbMol-v2, and then with DFT. Each ion was relaxed in its likely spins, first in def2-SVP, from the neutral's structure, from forms that the potential proposed and, with up to 8 atoms, from stretched and bent ones. It's the lowest form that any start reached, even if its bonds changed. Other isomers weren't searched for, and may lie lower.", "energies": "Differences of single points on those structures, with all electrons and scalar relativity (X2C), in x2c-TZVPPall with diffuse s, p and d functions (on H, x2c-TZVPall with a diffuse s). Each electronic state is the lowest found in ωB97X-D3(BJ), and the other methods start from it. Open shells are unrestricted, and so is a singlet where that was found to lower it. The main method is ωB97M-V, whose VV10 term is added after convergence, and B2GP-PLYP is a double hybrid. Each species has the spin that is lowest in ωB97M-V, unless all three other functionals put another lower. PBE0, and r²SCAN more so, tend to spread a hole or an extra electron too widely, which makes such ions too stable. An anion counts only if it holds its electron, in ωB97M-V and at its own structure, since the energy of one that doesn't depends on the basis.", "shared_terms": "Every method's value includes the same spin–orbit shift, from two-component X2C with Boettger's screening, in a split-valence basis, with 30% exact and 70% non-collinear Slater exchange, whose spin part is scaled where a transition metal's spin would otherwise change. In tests that scaling itself lowered a state by up to 0.14 eV (2% of an ionisation energy), and which states had it isn't recorded. The shift can also miss much of a degenerate level's lowering, which matters most in small radicals of heavy metals. Adiabatic values and thresholds are for 0 K, with the same unscaled zero-point energies. Vertical ones have none. An affinity is positive where the anion lies below the neutral.", "neutrals_whose_search_was_refined_in_PBE0-D3(BJ)_in_dft": ["Mo(CO)5(thf)", "Mo(CO)4(thf)", "CO", "Mo(CO)5", "THF"]}, "checks_against_measurements": ["On 24 measured vertical ionisation energies of transition metals' compounds (d⁰ and d¹⁰ halides and oxides, metallocenes and two carbonyls), ωB97M-V is off by a mean of 0.22 eV (2.3%), which passes the limit of 5% that was set beforehand, as do its trends. It had no case like this one, so this counts as unchecked.", "On 23 measured adiabatic ionisation energies of transition metals' compounds (small oxides, carbonyls, Cp compounds and three monofluorides), ωB97M-V is off by a mean of 0.22 eV (2.9%), which passes the limit of 5% that was set beforehand, as do its trends. It had no case like this one, so this counts as unchecked.", "On 36 measured adiabatic electron affinities of transition metals' compounds (mostly oxides and carbonyls, with only two halides), ωB97M-V is off by a mean of 0.20 eV (9.8%), which passes the limit of 12% that was set beforehand, as do its trends. It had no case like this one, so this counts as unchecked.", "On 14 measured vertical detachment energies (two thirds of them of metal halides' closed-shell anions), ωB97M-V is off by a mean of 0.13 eV (2.7%), but that is too few to judge. It gave no value for 1 more. Its mean signed error is -2.0%, and its largest is 0.22 eV. Its differences between related molecules are 17% off, and 5 of the 5 that are clearly not zero have the right sign. The other methods' mean errors are PBE0-D3(BJ) 11.1% on 14, r²SCAN-D4 15.0% on 14, B2GP-PLYP-D3(BJ) 5.4% on 14, CCSD(T) 1.2% on 14.", "On 16 measured thresholds of dissociative ionisation (of halomethanes, three hydrides and three carbonyls), ωB97M-V is off by a mean of 0.25 eV (2.1%), which passes the limit of 3% that was set beforehand, as do its trends. It had no case like this one, so this counts as unchecked.", "Vertical affinities and the other thresholds have no check of their own."], "check_of_the_search": "120 of these molecules, of up to 25 atoms, were drawn at random and calculated again from other starts, with twice the search. Of 63 main-group ones, 59 kept their ionisation energies and adiabatic affinity within 0.05 eV (about 0.5% of an ionisation energy), and in 1 a value changed by over 0.2 eV or only one search found the ion. Of 57 with a transition metal, 54 kept their ionisation energies and adiabatic affinity within 0.05 eV (about 0.5% of an ionisation energy), and in none a value changed by over 0.2 eV or only one search found the ion.", "check_in_a_second_code": "Psi4 1.11 repeated ωB97M-V's single points for 56 small molecules drawn at random, from its own first guess and with no search for the electronic state. Of 99 adiabatic ionisation energies and affinities, 88 agree within 0.02 eV (about 0.2% of an ionisation energy, or 1% of an affinity), and 9 differ by over 0.1 eV. In 8 of those Psi4's total energies are the higher, as they would be if it stopped in a higher state. The median difference is 0.3 meV. ", "doubts": ["Some of these results are doubtful; see the notes after them."], "ionisation": {"vertical_ionisation_energy": {"eV": {"ωB97M-V": 7.25, "PBE0-D3(BJ)": 7.54, "r²SCAN-D4": 7.62, "B2GP-PLYP-D3(BJ)": 7.66}, "agreement": "They agree on its sign, and span 0.41 eV (6% of ωB97M-V's).", "of_which_eV": {"spin–orbit": 0.0}}, "adiabatic_ionisation_energy": {"eV": {"ωB97M-V": 6.86, "PBE0-D3(BJ)": 7.27, "r²SCAN-D4": 7.4, "B2GP-PLYP-D3(BJ)": 7.39}, "agreement": "They agree on its sign, and span 0.54 eV (8% of ωB97M-V's).", "of_which_eV": {"zero-point": -0.01, "spin–orbit": 0.0}}, "the_ion's_relaxation_from_the_neutral's_structure_in_ωB97M-V_eV": -0.38, "the_orbital_that_is_emptied_in_ωB97M-V": {"percent_on": {"Mo 4d": 63, "O 2p": 21, "C 2p": 12}, "rms_radius_Å": 1.9, "without_that_electron_it_is_a": "doublet"}}, "attachment": {"vertical_electron_affinity": {"eV": {"ωB97M-V": 0.19, "PBE0-D3(BJ)": 0.48, "r²SCAN-D4": 0.59, "B2GP-PLYP-D3(BJ)": 0.28}, "agreement": "They agree on its sign, and span 0.40 eV (211% of ωB97M-V's).", "of_which_eV": {"spin–orbit": 0.0}}, "adiabatic_electron_affinity": {"the_ion_is": "loosely held pieces", "eV": {"ωB97M-V": 0.96, "PBE0-D3(BJ)": 1.2, "r²SCAN-D4": 1.26, "B2GP-PLYP-D3(BJ)": 0.98}, "agreement": "They agree on its sign, and span 0.30 eV (31% of ωB97M-V's).", "of_which_eV": {"zero-point": 0.06, "spin–orbit": 0.0}}, "anion's_vertical_detachment_energy": {"the_ion_is": "loosely held pieces", "eV": {"ωB97M-V": 2.17, "PBE0-D3(BJ)": 2.33, "r²SCAN-D4": 2.36, "B2GP-PLYP-D3(BJ)": 2.24}, "agreement": "They agree on its sign, and span 0.19 eV (9% of ωB97M-V's).", "of_which_eV": {"spin–orbit": 0.0}}, "the_ion's_relaxation_from_the_neutral's_structure_in_ωB97M-V_eV": -0.7, "the_extra_electron's_orbital_in_the_relaxed_anion_in_ωB97M-V": {"percent_on": {"C 2p": 45, "Mo 4d": 21, "O 2p": 19, "beyond the free atoms' filled and partly filled shells": 8}, "rms_radius_Å": 2.2, "without_that_electron_it_is_a": "singlet"}, "notes": ["Mo(CO)5(thf)⁻ has 1 stretched or broken Mo–O bond (4.79 Å). Without the long bond, its pieces are C5MoO5 (Hirshfeld charge -0.92) and C4H8O (Hirshfeld charge -0.08).", "A spectrum is unlikely to show the adiabatic value, since that form is so unlike the neutral, and a barrier may lie between them.", "In the search's def2-SVP, the lowest form with the neutral's bonds is a quartet 2.9 eV higher, which may not be a minimum."]}, "breaking": {"a_threshold_is": "The least energy that an electron has to bring, for two parts at rest in their lowest forms. An ion can appear later than that, since no barrier or rate of breaking is calculated, and attachment happens only at the molecule's resonances, which aren't calculated either. A negative threshold means that the step gives out energy. To break a bond into neutrals or an ion pair, an electron usually has to excite the molecule first, which can take several eV more than the energy given. Only the breaks that are listed were calculated, and another, such as one within a ligand or the loss of H2 or HX, may need less.", "breaks": [{"parts": [{"species": "Mo(CO)4(thf)", "name": "tetracarbonyl(tetrahydrofuran)molybdenum", "spins": {"Mo(CO)4(thf)": "singlet"}, "notes": ["Its ions weren't calculated here."]}, {"species": "CO", "name": "carbon monoxide", "spins": {"CO": "singlet", "CO⁺": "doublet"}, "in_ωB97M-V_eV": {"adiabatic ionisation energy": 14.21}, "notes": ["No form of CO⁻ was found that holds its electron and lies less than 1 eV above CO, in ωB97X-D3(BJ) and without zero-point energy."]}], "thresholds": [{"bond dissociation energy at 0 K": "Mo(CO)5(thf) → Mo(CO)4(thf) + CO", "eV": {"ωB97M-V": 1.36, "PBE0-D3(BJ)": 1.55, "r²SCAN-D4": 1.58, "B2GP-PLYP-D3(BJ)": 1.52}, "agreement": "They agree on its sign, and span 0.22 eV (16% of ωB97M-V's).", "of_which_eV": {"zero-point": -0.08, "spin–orbit": 0.0}}, {"dissociative ionisation": "e⁻ + Mo(CO)5(thf) → Mo(CO)4(thf) + CO⁺ + 2 e⁻", "eV": {"ωB97M-V": 15.58, "PBE0-D3(BJ)": 15.52, "r²SCAN-D4": 15.41, "B2GP-PLYP-D3(BJ)": 15.54}, "agreement": "They agree on its sign, and span 0.17 eV (1% of ωB97M-V's).", "of_which_eV": {"zero-point": -0.07, "spin–orbit": 0.0}, "dissociation_energy_of_Mo(CO)5(thf)⁺_into_these_in_ωB97M-V_eV": 8.72}]}, {"parts": [{"species": "Mo(CO)5", "name": "pentacarbonylmolybdenum", "spins": {"Mo(CO)5": "singlet", "Mo(CO)5⁺": "doublet", "Mo(CO)5⁻": "doublet"}, "in_ωB97M-V_eV": {"adiabatic ionisation energy": 7.85, "adiabatic electron affinity": 1.77}}, {"species": "THF", "name": "tetrahydrofuran", "spins": {"THF": "singlet", "THF⁺": "doublet"}, "in_ωB97M-V_eV": {"adiabatic ionisation energy": 9.22}, "notes": ["No form of THF⁻ was found that holds its electron and lies less than 1 eV above THF, in ωB97X-D3(BJ) and without zero-point energy."]}], "thresholds": [{"bond dissociation energy at 0 K": "Mo(CO)5(thf) → Mo(CO)5 + THF", "eV": {"ωB97M-V": 1.07, "PBE0-D3(BJ)": 1.07, "r²SCAN-D4": 1.13, "B2GP-PLYP-D3(BJ)": 1.25}, "agreement": "They agree on its sign, and span 0.18 eV (17% of ωB97M-V's).", "of_which_eV": {"zero-point": -0.05, "spin–orbit": 0.0}}, {"dissociative ionisation": "e⁻ + Mo(CO)5(thf) → Mo(CO)5⁺ + THF + 2 e⁻", "eV": {"ωB97M-V": 8.93, "PBE0-D3(BJ)": 9.38, "r²SCAN-D4": 9.62, "B2GP-PLYP-D3(BJ)": 9.66}, "agreement": "They agree on its sign, and span 0.73 eV (8% of ωB97M-V's).", "of_which_eV": {"zero-point": -0.08, "spin–orbit": -0.01}, "dissociation_energy_of_Mo(CO)5(thf)⁺_into_these_in_ωB97M-V_eV": 2.07}, {"dissociative ionisation": "e⁻ + Mo(CO)5(thf) → Mo(CO)5 + THF⁺ + 2 e⁻", "eV": {"ωB97M-V": 10.29, "PBE0-D3(BJ)": 10.13, "r²SCAN-D4": 10.05, "B2GP-PLYP-D3(BJ)": 10.58}, "agreement": "They agree on its sign, and span 0.53 eV (5% of ωB97M-V's).", "of_which_eV": {"zero-point": -0.14, "spin–orbit": 0.0}, "dissociation_energy_of_Mo(CO)5(thf)⁺_into_these_in_ωB97M-V_eV": 3.43}, {"dissociative attachment": "e⁻ + Mo(CO)5(thf) → Mo(CO)5⁻ + THF", "eV": {"ωB97M-V": -0.7, "PBE0-D3(BJ)": -0.93, "r²SCAN-D4": -1.01, "B2GP-PLYP-D3(BJ)": -0.7}, "agreement": "They agree on its sign, and span 0.31 eV (44% of ωB97M-V's).", "of_which_eV": {"zero-point": -0.09, "spin–orbit": 0.0}, "dissociation_energy_of_Mo(CO)5(thf)⁻_into_these_in_ωB97M-V_eV": 0.26}, {"ion pair": "e⁻ + Mo(CO)5(thf) → Mo(CO)5⁻ + THF⁺ + e⁻", "eV": {"ωB97M-V": 8.52, "PBE0-D3(BJ)": 8.13, "r²SCAN-D4": 7.9, "B2GP-PLYP-D3(BJ)": 8.62}, "agreement": "They agree on its sign, and span 0.72 eV (8% of ωB97M-V's).", "of_which_eV": {"zero-point": -0.18, "spin–orbit": 0.0}}]}], "notes": ["Some or all of the channels that give an ion of Mo(CO)4(thf) are missing here, and they may need much less than those given."]}, "structures": [{"species": "Mo(CO)5(thf)", "spin": "singlet", "in_ωB97X-D3(BJ)": {"parts": [{"part": "Mo", "count": 1, "Hirshfeld_charge_e": 0.2}, {"part": "CO", "count": 1, "distances_Å": {"Mo–C": 1.963}, "Hirshfeld_charge_e": -0.15}, {"part": "CO", "count": 4, "distances_Å": {"Mo–C": 2.051}, "Hirshfeld_charge_e": -0.06}, {"part": "thf", "count": 1, "distances_Å": {"Mo–O": 2.282}, "Hirshfeld_charge_e": 0.21}], "angles_degrees": {"C–Mo–C": [88, 89, 90, 177], "C–Mo–O": [91, 92, 180]}, "zero_point_energy_eV": 4.39, "atoms_Å": "Mo 0.000 0.000 0.000; C -1.497 -0.462 -1.182; O -2.377 -0.735 -1.876; C -0.437 1.978 -0.321; O -0.729 3.062 -0.543; C -1.305 -0.042 1.584; O -2.079 -0.084 2.425; C 0.348 -2.007 0.244; O 0.489 -3.138 0.338; C 1.230 0.017 -1.642; O 1.866 0.014 -2.593; C 3.107 1.747 2.858; C 3.772 0.402 2.547; C 3.062 -0.019 1.266; O 1.739 0.537 1.376; C 1.661 1.496 2.447; H 3.547 2.546 2.239; H 3.197 2.044 3.913; H 3.570 -0.323 3.352; H 4.861 0.474 2.417; H 2.965 -1.107 1.144; H 3.542 0.399 0.364; H 1.142 2.389 2.070; H 1.063 1.055 3.263"}}, {"species": "Mo(CO)5(thf)⁺", "spin": "doublet", "⟨S²⟩_in_ωB97M-V": 0.75, "spins_relaxed": ["doublet", "quartet"], "starts_relaxed": {"by the learned potential": 27, "by DFT": 3}, "in_ωB97X-D3(BJ)": {"parts": [{"part": "Mo", "count": 1, "Hirshfeld_charge_e": 0.33, "Hirshfeld_spin": 0.66}, {"part": "CO", "count": 1, "distances_Å": {"Mo–C": 2.058}, "Hirshfeld_charge_e": 0.05, "Hirshfeld_spin": 0.12}, {"part": "CO", "count": 2, "distances_Å": {"Mo–C": 2.104}, "Hirshfeld_charge_e": 0.08, "Hirshfeld_spin": 0.05}, {"part": "CO", "count": 2, "distances_Å": {"Mo–C": 2.093}, "Hirshfeld_charge_e": 0.06, "Hirshfeld_spin": 0.03}, {"part": "thf", "count": 1, "distances_Å": {"Mo–O": 2.161}, "Hirshfeld_charge_e": 0.33, "Hirshfeld_spin": 0.06}], "angles_degrees": {"C–Mo–C": [85, 89, 90, 95, 178, 179], "C–Mo–O": [91, 180]}, "zero_point_energy_eV": 4.382, "atoms_Å": "Mo 0.000 0.000 0.000; C -1.574 -0.499 -1.228; O -2.443 -0.773 -1.903; C -0.467 2.031 -0.288; O -0.754 3.113 -0.447; C -1.332 0.111 1.611; O -2.080 0.186 2.457; C 0.406 -2.050 0.235; O 0.613 -3.158 0.322; C 1.295 -0.117 -1.641; O 1.974 -0.208 -2.542; C 3.006 1.706 2.824; C 3.701 0.389 2.463; C 3.014 0.001 1.165; O 1.650 0.518 1.296; C 1.563 1.432 2.437; H 3.413 2.539 2.230; H 3.102 1.966 3.887; H 3.522 -0.373 3.237; H 4.787 0.496 2.334; H 2.946 -1.083 0.995; H 3.467 0.485 0.286; H 1.005 2.320 2.111; H 1.003 0.915 3.232"}}, {"species": "Mo(CO)5(thf)⁻", "spin": "doublet", "⟨S²⟩_in_ωB97M-V": 0.76, "spins_relaxed": ["doublet", "quartet"], "starts_relaxed": {"by the learned potential": 20, "by DFT": 3}, "in_ωB97X-D3(BJ)": {"parts": [{"part": "Mo", "count": 1, "Hirshfeld_charge_e": 0.15, "Hirshfeld_spin": 0.28}, {"part": "CO", "count": 1, "distances_Å": {"Mo–C": 1.939}, "Hirshfeld_charge_e": -0.25, "Hirshfeld_spin": -0.04}, {"part": "CO", "count": 4, "distances_Å": {"Mo–C": 2.026}, "Hirshfeld_charge_e": -0.2, "Hirshfeld_spin": 0.16}, {"part": "thf", "count": 1, "distances_Å": {"Mo–O": 4.792}, "Hirshfeld_charge_e": -0.08, "Hirshfeld_spin": 0.1}], "angles_degrees": {"C–Mo–C": [89, 90, 94, 95, 170, 171], "C–Mo–O": [76, 84, 86, 95, 170]}, "zero_point_energy_eV": 4.325, "atoms_Å": "Mo 0.000 0.000 0.000; C -1.428 0.113 -1.306; O -2.285 0.183 -2.091; C 0.437 1.977 -0.084; O 0.692 3.107 -0.128; C -1.190 0.353 1.607; O -1.860 0.562 2.529; C -0.208 -2.003 0.290; O -0.336 -3.143 0.445; C 1.461 -0.357 -1.362; O 2.303 -0.552 -2.134; C 2.547 1.102 2.926; C 3.541 0.827 1.774; C 3.740 -0.696 1.833; O 3.428 -1.072 3.172; C 2.280 -0.295 3.505; H 1.616 1.564 2.564; H 2.992 1.765 3.685; H 4.493 1.356 1.936; H 3.134 1.135 0.799; H 4.767 -1.027 1.618; H 3.044 -1.197 1.133; H 1.381 -0.735 3.034; H 2.161 -0.317 4.599"}}], "notes_on_the_results": {"doubts": ["ωB97M-V lies 0.45 eV outside the other functionals' range for e⁻ + Mo(CO)5(thf) → Mo(CO)5⁺ + THF + 2 e⁻ (and over 0.3 eV for the adiabatic ionisation energy), so the main value is unsure. In smaller compounds of transition metals where it did so, CCSD(T) usually lay towards the others."]}, "run_times": ["ωB97X-D3(BJ) relaxations of a neutral species, with its vibrations, and its single points in four functionals and with spin–orbit coupling, and its ions at that structure, its Hartree–Fock orbitals and its dipole in small fields, in PySCF (24 atoms): 3,843 s on 16 vCPUs (AMD EPYC).", "search over the ions' shapes, conformers and spins, with the learned potential OrbMol-v2, 3 runs (11 to 24 atoms): 40 to 261 s each on 4 vCPUs (AMD EPYC).", "ωB97X-D3(BJ) relaxations of a cation, with its vibrations, and its single points in four functionals and with spin–orbit coupling, in PySCF (24 atoms): 4,649 s on 16 vCPUs (AMD EPYC).", "ωB97X-D3(BJ) relaxations of an anion, with its vibrations, and its single points in four functionals and with spin–orbit coupling, in PySCF (24 atoms): 6,763 s on 16 vCPUs (AMD EPYC).", "ωB97X-D3(BJ) relaxations of a neutral species, with its vibrations, and its single points in four functionals and with spin–orbit coupling, in PySCF (22 atoms): 1,064 s on 16 vCPUs (AMD EPYC).", "ωB97X-D3(BJ) relaxations of a neutral species, with its vibrations, and its single points in four functionals and with spin–orbit coupling, and its ions at that structure, its Hartree–Fock orbitals and its dipole in small fields, in PySCF, 2 runs (2 to 13 atoms): 21 to 278 s each on 4 vCPUs (AMD EPYC).", "ωB97X-D3(BJ) relaxations of a cation, with its vibrations, and its single points in four functionals and with spin–orbit coupling, in PySCF, 2 runs (2 to 13 atoms): 26 to 252 s each on 4 vCPUs (AMD EPYC).", "ωB97X-D3(BJ) relaxations of an anion, in PySCF, 2 runs (2 to 13 atoms): 14 to 40 s each on 4 vCPUs (AMD EPYC, Intel Xeon).", "ωB97X-D3(BJ) relaxations of a neutral species, with its vibrations, and its single points in four functionals and with spin–orbit coupling, and its ions at that structure, its Hartree–Fock orbitals and its dipole in small fields, in PySCF (11 atoms): 2,296 s on 8 vCPUs (Intel Xeon).", "ωB97X-D3(BJ) relaxations of a cation, with its vibrations, and its single points in four functionals and with spin–orbit coupling, in PySCF (11 atoms): 4,639 s on 8 vCPUs (AMD EPYC).", "ωB97X-D3(BJ) relaxations of an anion, with its vibrations, and its single points in four functionals and with spin–orbit coupling, in PySCF (11 atoms): 5,118 s on 8 vCPUs (Intel Xeon)."]}